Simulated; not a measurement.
{"formula": "Hf6RuIn2", "space_group": "P-62m", "property": "optical response and colour of a metal", "method": {"name": "r²SCAN", "program": "dft", "known_error": "In our tests on 21 metals, its reflectance near 633 nm missed the measured one by 4 percentage points in the median, but by 19 to 28 in copper, TiN and AuAl₂, and in an earlier test by 38 in VN."}, "notes": ["The spectrum is that of independent particles, without local fields or spin–orbit coupling. The free electrons' damping isn't calculated, but taken as 0.1 eV. The transitions between bands are smeared by 0.1 eV, and their lifetimes, which would smooth peaks and dips, are left out.", "A reflectance is a flat surface's at normal incidence, and the colour is that of its mirror reflection in daylight. They and ε are means over polarisations. The film is free-standing and has that mean ε, and the sunlight is AM1.5G. The sphere is far smaller than the wavelength, and a value for a range is a mean over photon energy.", "The lowest plasmon is taken as the first energy at which ε₁ rises through zero with an ε₂ under 2, or under 5 if that zero is sharp. The strongest peak of energy loss can lie far higher. Over 8 eV ε₁ often grazes zero, so the plasmon can be many eV wide, and another zero could have counted. Its energy hasn't been tested against measurement."], "structure": {"cell": {"a": 8.133, "c": 3.336}, "sites": [["Hf", "3f", 0.3846, 0, 0], ["Hf", "3g", 0.747, 0, 0.5], ["Ru", "1a", 0, 0, 0], ["In", "2d", "1/3", "2/3", 0.5]], "relaxed_in": "r²SCAN", "starting_structure": "a calculated one from the Alexandria database"}, "values": {"unscreened_plasma_energy_of_free_electrons_eV": 3.21, "least_unscreened_plasma_energy_over_polarisations_eV": 2.01, "polarisation_of_plasmon_and_onset": "along c", "lowest_plasmon_eV": 15.09, "interband_onset_eV": null, "reflectance_percent": {"450 nm": 47, "550 nm": 47, "633 nm": 47, "650 nm": 49}, "permittivity_at_633_nm": {"ε1": 2.9, "ε2": 17}, "interband_ε2": {"0.5 eV": 58, "0.75 eV": 41, "1 eV": 29, "1.25 eV": 24, "1.5 eV": 19, "2 eV": 16, "3 eV": 14, "5 eV": 9.0}, "colour_CIELAB": {"L*": 74, "a*": 1, "b*": 0, "C*": 1}, "sunlight_absorbed_by_an_opaque_piece_percent": 46, "daylight_through_a_10_nm_film_percent": 28, "width_of_hyperbolic_range_eV": 0.0, "absorption_of_a_small_sphere_in_water_um2_per_um3": {"400 to 700 nm": 15, "700 to 1350 nm": 5.9}, "mean_interband_ε2_from_800_to_2500_nm": 32}, "ground_state": {"method": "r²SCAN", "program": "dft", "energy_above_hull_meV_per_atom": 48, "magnetic_order": "none"}, "notes_on_the_results": {"notes": ["The free electrons' plasma energy is 3.21 eV (2.0 across c and 4.8 along c). The plasmon is given for light polarised along c, where the crystal conducts best. That polarisation's ε₁ first rises through zero at 1.93 eV, but with an ε₂ of 10 that is too damped to count as a plasmon. The lowest zero that is sharp, or has little loss, is the plasmon at 15.09 eV.", "For light polarised along c, the ε₂ of the transitions between bands is already over 1 at 0.3 eV, the lowest energy that is looked at, so no onset is given. A clear window, in which it stays under 1 just above the plasmon, is looked for only where the plasmon lies under 5 eV.", "At 633 nm, depending on the polarisation, it reflects 50% across c and 41% along c, a contrast of 9 points.", "The absorption of a small sphere of it in water has no strong, clear peak between 0.5 and 5 eV, but rises to 56 μm² per μm³ by 5 eV. The sphere's plasmon needs ε₁ near −3.5 and a small ε₂.", "From 0.75 eV to 1.93 eV, ε₁ is negative for one polarisation and positive for another, and that is the widest of several such stretches. But to count as hyperbolic it has to be larger in size than ε₂ in both, and no such range is 0.05 eV wide. Within that stretch it comes nearest at 1.52 eV, where ε is 7.4 + 21i across c and −8.4 + 17i along c."]}, "run_times": {"this_property": ["r²SCAN single point with independent-particle optics (9 atoms, 351 k-points, 193 bands, k·p interpolation between the k-points): 90 s on 4 vCPUs (Intel Xeon)."]}}